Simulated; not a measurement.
{"formula": "CoCuSb", "space_group": "P4/nmm", "property": "relaxed structure and formation energy", "method": {"name": "r²SCAN", "program": "dft", "known_error": "On magnetic metals in our tests, it missed measured formation enthalpies by 0.08 eV per atom and volumes by 2% on average. Its competing phases and elements may have used any of our builds. Put on one zero, their energies agreed within 0.13 meV per atom in nine of ten, but about one magnetic run in fifty ended in another state."}, "notes": ["A learned potential took the relaxation's first steps, and DFT finished it. No distortion of lower symmetry was looked for, except any that an order of spins or orbitals brings, so the crystal may be unstable against one.", "The values with spin–orbit coupling rest on a further run, with no atom moved and the spins started along c. All the others leave it out.", "The hull is built from a list of measured and predicted phases of these elements, in the same method. Most of those were relaxed by a learned potential and then loosely by DFT, which in a few left the potential's cell as it was.", "In our tests the cohesive energies of 22 transition metals missed by 0.4 eV per atom on average, and a compound carries its elements' errors in proportion.", "The states at the Fermi level are averaged over about 0.1 eV.", "Our list of phases has no other structure of this formula, so none was compared.", "r²SCAN puts the magnetic metals Cr, Fe and Co too low in energy beside many of their compounds, so one that has been made can seem unstable, most of all where that element is among its competing phases. In our tests, the formation energies of CoSb, Co₂P, Zr₂Co, HfCo₂, FeGe, FeSi and Cr₃Si lay about 0.1 to 0.2 eV per atom above measured ones, but those of Pt's alloys with Cr or Fe (CrPt₃, FePt, FePt₃ and Fe₃Pt) lay about as far below.", "r²SCAN can give a metal moments that are too large, or that the real one lacks, and can choose the wrong order."], "values": {"formation_energy_eV_per_atom": 0.063, "energy_above_hull_meV_per_atom": 126, "cohesive_energy_eV_per_atom": 3.66, "band_gap_eV": 0.0, "states_at_fermi_level_per_eV_per_atom": 0.35, "unenhanced_sommerfeld_coefficient_mJ_per_K2_per_mol_of_atoms": 0.82, "density_g_per_cm3": 8.67, "volume_Å3_per_atom": 15.6, "magnetic_order": "ferromagnetic", "kind_of_order_is_decided_in_this_method": true, "net_moment_μB_per_formula_unit": 1.41, "formation_energy_with_spin_orbit_eV_per_atom": 0.066, "band_gap_with_spin_orbit_eV": 0.0, "states_at_fermi_level_with_spin_orbit_per_eV_per_atom": 0.35, "dimensions_of_bonding": 3, "is_polar": false, "nearest_neighbours_Å": {"Co–Cu": 2.56, "Co–Sb": 2.62}, "neighbours": {"Co": "4 Cu at 2.56 Å, 4 Sb at 2.62 Å and 4 Co at 2.79 Å [cuboctahedron]", "Cu": "4 Co at 2.56 Å and 5 Sb (1 at 2.65 and 4 at 2.79 Å)", "Sb": "4 Co at 2.62 Å and 5 Cu (1 at 2.65 and 4 at 2.79 Å)"}, "shortest_distances_of_other_pairs_Å": {"Sb–Sb": 3.79, "Cu–Cu": 3.91}, "lowest_mixture_of_other_formulas": [{"formula": "CoSb3", "space_group": "Im-3", "share_of_atoms": 0.444, "formation_energy_eV_per_atom": -0.142, "structure_is_from": "the Materials Project"}, {"formula": "Cu", "share_of_atoms": 0.333}, {"formula": "Co", "share_of_atoms": 0.222}], "energy_above_that_mixture_meV_per_atom": 126}, "structure": {"origin_choice": 2, "cell": {"a": 3.948, "c": 6.004}, "sites": [["Co", "2a", 0.75, 0.25, 0], ["Cu", "2c", 0.25, 0.25, 0.2726], ["Sb", "2c", 0.25, 0.25, 0.7136]], "relaxed_in": "r²SCAN", "before_relaxation": {"source": "a calculated one from the Alexandria database", "space_group": "P4/nmm", "origin_choice": 2, "cell": {"a": 3.942, "c": 5.993}, "sites": [["Co", "2a", 0.75, 0.25, 0], ["Cu", "2c", 0.25, 0.25, 0.2784], ["Sb", "2c", 0.25, 0.25, 0.7223]]}}, "notes_on_the_results": {"notes": ["The formation energy is relative to ferromagnetic fcc Co (lower in r²SCAN than its usual form), fcc Cu and rhombohedral Sb."]}, "run_times": {"relaxation_and_ground_state": ["The learned potential PET-OMat, first guess at the structure, which DFT may not use (6 atoms): 8 s on 4 vCPUs (AMD EPYC).", "r²SCAN single point, 13 runs: from 7 s (6 atoms, 384 k-points, light settings) to 36 s (12 atoms, 192 k-points, spin-polarised, light settings) on 4 vCPUs (AMD EPYC), summing to 4.3 min.", "r²SCAN single point, 6 runs (spin-polarised): from 13 s (12 atoms, 192 k-points, light settings) to 25 s (24 atoms, 96 k-points, light settings) on 16 vCPUs (AMD EPYC), summing to 2.0 min.", "r²SCAN relaxation, 4 runs (spin-polarised): from 11 s (6 atoms, 392 k-points, 6 steps) to 65 s (24 atoms, 108 k-points, 5 steps) on 16 vCPUs (AMD EPYC), summing to 2.1 min.", "r²SCAN relaxation (6 atoms, 384 k-points, 7 steps): 18 s on 4 vCPUs (AMD EPYC).", "r²SCAN single point with band energies (6 atoms, 1,024 k-points, bands at 233 k-points, spin-polarised): 17 s on 16 vCPUs (AMD EPYC).", "r²SCAN single point with density of states (6 atoms, 216 k-points, 1,728-point k-mesh for the density of states, spin-polarised): 28 s on 4 vCPUs (AMD EPYC).", "r²SCAN+SOC single point with density of states (6 atoms, 216 k-points, 1,728-point k-mesh for the density of states): 23 s on 16 vCPUs (AMD EPYC).", "Together these used 97 vCPU-minutes."]}}